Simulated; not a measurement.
{"formula": "Ca7Pt2Au2", "space_group": "Imm2", "property": "relaxed structure and formation energy", "method": {"name": "r²SCAN", "program": "our DFT code", "known_error": "On alloys and other crystals with few anions or none in our tests, it missed measured formation enthalpies by 0.05 eV per atom and volumes by 1.5% on average. Its competing phases and elements may have used any of our builds. Put on one zero, their energies agreed within 0.13 meV per atom in nine of ten, but about one magnetic run in fifty ended in another state."}, "notes": ["A learned potential took the relaxation's first steps, and DFT finished it. No distortion of lower symmetry was looked for, except any that an order of spins or orbitals brings, so the crystal may be unstable against one.", "The values with spin–orbit coupling rest on a further run, with no atom moved. All the others leave it out. In our tests on six compounds, our DFT code and VASP differed by 0.01 eV per atom on average in the coupling's effect on the formation energy.", "The hull is built from a list of measured and predicted phases of these elements, in the same method. Most of those were relaxed by a learned potential and then loosely by DFT, which in a few left the potential's cell as it was.", "In our tests the cohesive energies of 22 transition metals missed by 0.4 eV per atom on average, and a compound carries its elements' errors in proportion.", "The states at the Fermi level are averaged over about 0.1 eV.", "A label such as Ca1 counts that element's sites, in the structure's order.", "The formation energy is relative to fcc Ca, fcc Pt and fcc Au.", "Our list of phases has no other structure of this formula, so none was compared."], "structure": {"cell": {"a": 4.185, "b": 15.203, "c": 9.377}, "sites": [["Ca", "2a", 0, 0, 0], ["Ca", "4d", 0, 0.1183, 0.4078], ["Ca", "4d", 0, 0.3143, 0.6187], ["Ca", "4d", 0, 0.3599, 0.2415], ["Pt", "4d", 0, 0.2375, 0.9193], ["Au", "2a", 0, 0, 0.6716], ["Au", "2b", 0, 0.5, 0.7353]], "relaxed_in": "r²SCAN", "before_relaxation": {"source": "a calculated one from the Alexandria database", "space_group": "Imm2", "cell": {"a": 4.218, "b": 15.281, "c": 9.405}, "sites": [["Ca", "2a", 0, 0, 0], ["Ca", "4d", 0, 0.1188, 0.4071], ["Ca", "4d", 0, 0.3144, 0.6186], ["Ca", "4d", 0, 0.359, 0.241], ["Pt", "4d", 0, 0.2376, 0.919], ["Au", "2a", 0, 0, 0.671], ["Au", "2b", 0, 0.5, 0.7362]]}}, "values": {"formation_energy_eV_per_atom": -0.769, "energy_above_hull_meV_per_atom": 22, "cohesive_energy_eV_per_atom": 3.75, "band_gap_eV": 0.0, "states_at_fermi_level_per_eV_per_atom": 0.42, "unenhanced_sommerfeld_coefficient_mJ_per_K2_per_mol_of_atoms": 0.99, "density_g_per_cm3": 5.93, "volume_Å3_per_atom": 27.12, "magnetic_order": "none", "formation_energy_with_spin_orbit_eV_per_atom": -0.753, "band_gap_with_spin_orbit_eV": 0.0, "states_at_fermi_level_with_spin_orbit_per_eV_per_atom": 0.44, "dimensions_of_bonding": 3, "is_polar": true, "nearest_neighbours_Å": {"Ca–Pt": 2.91, "Ca–Au": 3.03}, "neighbours": {"Ca1": "3 Au (2 at 3.04 and 1 at 3.08 Å), 8 Ca (4 at 3.69 and 4 at 3.85 Å) and 2 Pt at 3.69 Å", "Ca2": "2 Pt at 3.03 Å, 3 Au (1 at 3.06 and 2 at 3.20 Å) and 6 Ca at 3.57 to 3.78 Å", "Ca3": "3 Pt (2 at 2.91 and 1 at 3.05 Å), 1 Au at 3.03 Å and 8 Ca at 3.57 to 3.69 Å", "Ca4": "2 Au at 3.06 Å, 3 Pt (2 at 3.06 and 1 at 3.55 Å) and 7 Ca at 3.57 to 3.85 Å", "Pt": "9 Ca (7 at 2.91 to 3.06 and 2 at 3.55 to 3.69 Å)", "Au1": "7 Ca (6 at 3.06 and 1 at 3.08 Å)", "Au2": "8 Ca (2 at 3.03, 2 at 3.04 and 4 at 3.20 Å)"}, "lowest_mixture_of_other_formulas": [{"formula": "Ca5Pt2Au", "space_group": "I4/mcm", "share_of_atoms": 0.416, "formation_energy_eV_per_atom": -0.838, "structure_is_from": "Alexandria"}, {"formula": "Ca3Au2", "space_group": "R-3", "share_of_atoms": 0.325, "formation_energy_eV_per_atom": -0.747, "structure_is_by_analogy": true}, {"formula": "Ca7Pt3", "space_group": "Pnma", "share_of_atoms": 0.26, "formation_energy_eV_per_atom": -0.769, "structure_is_by_analogy": true}], "energy_above_that_mixture_meV_per_atom": 22}, "notes_on_the_results": {"notes": ["The relaxed crystal is itself among the listed phases, one from Alexandria.", "No lower state came from starting with parallel spins."]}, "run_times": {"relaxation_and_ground_state": ["The learned potential PET-MAD, first guess at the structure, which DFT may not use (11 atoms): 17 s on 4 vCPUs (AMD EPYC).", "Our DFT code, r²SCAN single point, 5 runs (11 atoms): from 22 s (40 k-points, spin-polarised) to 48 s (288 k-points) on 4 vCPUs (AMD EPYC), summing to 2.8 min.", "Our DFT code, r²SCAN relaxation (11 atoms, 135 k-points, 4 steps): 15 s on 16 vCPUs (AMD EPYC).", "Our DFT code, r²SCAN single point with band energies (11 atoms, 192 k-points, bands at 160 k-points): 33 s on 16 vCPUs (AMD EPYC).", "Our DFT code, r²SCAN single point with density of states (11 atoms, 81 k-points, 648-point k-mesh for the density of states): 23 s on 16 vCPUs (AMD EPYC).", "Our DFT code, r²SCAN+SOC single point with density of states (11 atoms, 81 k-points, 648-point k-mesh for the density of states): 67 s on 16 vCPUs (AMD EPYC).", "Together these used 49 vCPU-minutes."]}}